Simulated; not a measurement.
{"material": "MoTe₂ on GeH", "family": "stacked monolayers of unlike semiconductors", "design": {"first": "GeH", "second": "MoTe2"}, "what": "The band offsets of one monolayer on another. The barrier for an electron is the second sheet's conduction edge less the first's, and for a hole the first's valence edge less the second's. Where a sheet's two faces are of different elements, the one named last faces the other sheet. A polar sheet's free structure may be given either way up. No sheet's stability was tested. Structures are Cartesian, in Å.", "method": "Each free sheet is relaxed in r²SCAN+rVV10 within its structure type, after a rough relaxation in PBEsol. Its band edges against the vacuum are HSE06's, with r²SCAN's shift by spin–orbit coupling. A slightly strained common cell, relaxed in r²SCAN+rVV10, adds the dipole that joining makes. It stands for a twisted or incommensurate stack, on which the spacing and binding depend. The sheets' mixing of states and screening of each other are left out, as are excitons, and an alloy is one ordered cell. All is in VASP, without spin polarisation.", "check_against_measurements": {"summary": "No barrier for electrons was scored against a measurement in this family. Five between dichalcogenides of Mo, W or Pt were missed by 0.07 eV on average (Baranowski 2017, Li 2021, Catanzaro 2023, Zhao 2024, Zhang 2025). The one that was found for another sheet, from MoS₂ into BN, is converted from two measurements for holes that disagree (Xing 2020, Huberich 2026), and the calculation is 1.3 eV under their mean. The barrier for holes failed its check, mostly through doubtful measurements that it missed by up to 2.8 eV, as from WSe₂ into SnS₂ (Zribi 2019). It was 0.4 to 0.5 eV too small into BN from three dichalcogenides (Ulstrup 2019, Sushko 2020, Magorrian 2022), and 0.4 too large from MoSe₂ into PbI₂ (Xiao 2020). From WS₂ into GaS it is 0.97 eV, against 0.58 for stoichiometric GaS and 0.92 for a sulphur-poor film (Lu 2021). The least change below is a guess from those misses. No binding energy was checked.", "properties": {"barrier for electrons": {"bar": "unchecked", "least_change_taken_as_resolved": "0.6 eV"}}, "failed": {"barrier for holes": "an error in a change of 1.12 eV, against a bar of 0.35 and 1.07 for predicting no change, mostly through three doubtful measurements among nine"}}, "caution": "Some of these results are doubtful; see the notes after them.", "first": {"name": "GeH", "formula": "GeH", "structure_type": "a honeycomb capped on both sides", "edges_against_the_facing_vacuum_eV": {"r2SCAN": {"valence": -5.007, "conduction": -3.434}, "HSE06": {"valence": -5.224, "conduction": -3.176}, "HSE06_with_spin_orbit_shift": {"valence": -5.13, "conduction": -3.178}}, "edges_in_this_cell's_zone": ["Γ", "Γ"], "gap_eV": 1.952, "least_direct_gap_eV": 1.952, "vacuum_rise_from_far_to_facing_side_eV": -0.0, "before_relaxing": {"symbols": ["H", "Ge", "Ge", "H"], "cell": [[4.008, 0.0, 0.0], [-2.004, 3.47103, 0.0], [0.0, 0.0, 17.656641]], "positions": [[0.0, 0.0, 7.0], [0.0, 0.0, 8.51], [-0.0, 2.31402, 9.146641], [-0.0, 2.31402, 10.656641]]}, "relaxed": {"symbols": ["H", "Ge", "Ge", "H"], "cell": [[3.999243, 0.0, 0.0], [-1.999622, 3.463446, 0.0], [0.0, 0.0, 17.814581]], "positions": [[0.0, 0.0, 7.0], [0.0, 0.0, 8.537005], [0.0, 2.308964, 9.277576], [0.0, 2.308964, 10.814581]]}}, "second": {"name": "MoTe2", "formula": "MoTe2", "structure_type": "trigonal prisms, like MoS₂", "edges_against_the_facing_vacuum_eV": {"r2SCAN": {"valence": -5.036, "conduction": -3.867}, "HSE06": {"valence": -5.216, "conduction": -3.713}, "HSE06_with_spin_orbit_shift": {"valence": -5.084, "conduction": -3.716}}, "edges_in_this_cell's_zone": ["K", "K"], "gap_eV": 1.367, "least_direct_gap_eV": 1.367, "vacuum_rise_from_far_to_facing_side_eV": 0.0, "before_relaxing": {"symbols": ["Te", "Mo", "Te"], "cell": [[3.5894, 0.0, 0.0], [-1.7947, 3.108512, 0.0], [0.0, 0.0, 17.58497]], "positions": [[0.0, 2.072341, 7.0], [0.0, 0.0, 8.792485], [0.0, 2.072341, 10.58497]]}, "relaxed": {"symbols": ["Te", "Mo", "Te"], "cell": [[3.542262, 0.0, 0.0], [-1.771131, 3.067689, 0.0], [0.0, 0.0, 17.591053]], "positions": [[-0.0, 2.045126, 7.0], [-0.0, 0.0, 8.795526], [-0.0, 2.045126, 10.591053]]}}, "alignment": "type I, with both carriers lowest in MoTe₂", "barriers_from_first_into_second_eV": {"electron": -0.554, "hole": -0.03}, "stack": {"principal_strains": [[0.0114, 0.0114], [-0.0111, -0.0111]], "spacing_A": 2.914, "rigid_binding_meV_per_A2": 9.88, "rise_of_second_sheet_by_the_dipole_eV": -0.016, "before_relaxing": {"symbols": ["H", "Ge", "Ge", "H", "H", "Ge", "Ge", "H", "H", "Ge", "Ge", "H", "Te", "Mo", "Te", "Te", "Mo", "Te", "Te", "Mo", "Te", "Te", "Mo", "Te"], "cell": [[7.006151, 0.0, 0.0], [-3.503075, 6.067505, 0.0], [0.0, 0.0, 24.276634]], "positions": [[0.0, 4.045003, 7.0], [0.0, 4.045003, 8.537005], [2.335384, 4.045003, 9.277576], [2.335384, 4.045003, 10.814581], [0.0, 0.0, 7.0], [0.0, 0.0, 8.537005], [2.335384, -0.0, 9.277576], [2.335384, -0.0, 10.814581], [3.503076, 2.022502, 7.0], [3.503076, 2.022502, 8.537005], [-1.167692, 2.022501, 9.277576], [-1.167692, 2.022501, 10.814581], [0.31, 2.192502, 17.276634], [-1.441538, 3.203753, 15.481108], [0.31, 2.192502, 13.685581], [3.813076, 2.192502, 17.276634], [2.061538, 3.203753, 15.481108], [3.813076, 2.192502, 13.685581], [-1.441538, 5.226254, 17.276634], [0.31, 0.17, 15.481108], [-1.441538, 5.226254, 13.685581], [2.061538, 5.226254, 17.276634], [3.813076, 0.17, 15.481108], [2.061538, 5.226254, 13.685581]]}, "relaxed": {"symbols": ["H", "Ge", "Ge", "H", "H", "Ge", "Ge", "H", "H", "Ge", "Ge", "H", "Te", "Mo", "Te", "Te", "Mo", "Te", "Te", "Mo", "Te", "Te", "Mo", "Te"], "cell": [[7.006151, 0.0, 0.0], [-3.503075, 6.067505, 0.0], [0.0, 0.0, 24.343799]], "positions": [[-0.000217, 4.044851, 7.001168], [-0.000239, 4.045141, 8.541995], [2.335659, 4.042935, 9.267942], [2.335684, 4.042562, 10.808219], [-0.000486, -6.8e-05, 7.001281], [-3.7e-05, -0.000173, 8.542169], [2.336223, 0.002042, 9.266628], [2.336233, 0.002606, 10.806042], [3.503363, 2.022716, 7.0], [3.502837, 2.022333, 8.539959], [5.837023, 2.022633, 9.268426], [5.836976, 2.022461, 10.809057], [0.310365, 2.192637, 17.343637], [-1.441294, 3.201536, 15.533281], [0.313663, 2.193142, 13.7206], [3.812863, 2.192525, 17.343533], [2.062382, 3.204716, 15.532565], [3.812242, 2.192501, 13.717722], [-1.441643, 5.225829, 17.343799], [0.310243, 0.170591, 15.533858], [-1.442527, 5.221927, 13.726806], [2.061383, 5.226501, 17.343655], [3.81234, 0.17065, 15.533402], [2.060798, 5.229954, 13.723118]]}}, "notes_on_the_results": {"warnings": ["One barrier is too near zero for this method to settle the type of alignment."]}, "run_times": ["r²SCAN+rVV10 relaxation of a free sheet in VASP, on 8×8 k-points (4 atoms): 182 s on 16 vCPUs (Intel Xeon).", "r²SCAN and HSE06 bands of a free sheet in VASP, on 12×12 k-points (4 atoms): 106 s on 16 vCPUs (AMD EPYC).", "r²SCAN bands of a free sheet with spin–orbit coupling in VASP, on 24×24 k-points (4 atoms): 219 s on 16 vCPUs (AMD EPYC).", "r²SCAN+rVV10 relaxation of a free sheet in VASP, on 9×9 k-points (3 atoms): 271 s on 16 vCPUs (Intel Xeon).", "r²SCAN and HSE06 bands of a free sheet in VASP, on 18×18 k-points (3 atoms): 262 s on 16 vCPUs (Intel Xeon).", "r²SCAN bands of a free sheet with spin–orbit coupling in VASP, on 36×36 k-points (3 atoms): 440 s on 16 vCPUs (Intel Xeon).", "r²SCAN+rVV10 search for the stack's spacing in VASP, on 3×3 k-points (24 atoms): 427 s on 16 vCPUs (AMD EPYC).", "r²SCAN+rVV10 relaxation of the stack in VASP, on 3×3 k-points (24 atoms): 405 s on 16 vCPUs (AMD EPYC).", "r²SCAN+rVV10 energy and dipole of the stack in VASP, on 3×3 k-points (24 atoms): 241 s on 16 vCPUs (AMD EPYC).", "r²SCAN+rVV10 energy and dipole of the stack's lower sheet in VASP, on 3×3 k-points (12 atoms): 205 s on 16 vCPUs (AMD EPYC).", "r²SCAN+rVV10 energy and dipole of the stack's upper sheet in VASP, on 3×3 k-points (12 atoms): 172 s on 16 vCPUs (AMD EPYC)."]}